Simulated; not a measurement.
{"formula": "Na2PbO2", "space_group": "Pbcn", "property": "lattice thermal conductivity", "of": {"temperature_K": 300}, "method": {"name": "the phonons' Boltzmann equation with three-phonon, four-phonon and isotope scattering, and wave-like tunnelling between branches, on forces from r²SCAN", "program": "The DFT code, phono3py 4.13 and FourPhonon 1.3, with our own scripts for the force constants", "known_error": "In our test of r²SCAN near 300 K on 7 crystals with such strongly damped phonons, it was typically a factor of 1.4 from the measured value, and mostly too low."}, "notes": ["The crystal is taken as perfectly ordered, and any mixing of its elements on one kind of site, as in a solid solution, would usually lower the conductivity, and greatly if their masses differ widely.", "The conductivity is a mean over directions, for the perfect lattice as it is at 0 K, whether or not that survives to this temperature.", "The force constants were fitted to the forces in 36 randomly displaced supercells, with Born charges found by perturbation theory with r²SCAN.", "The strongest bonds set the cubic forces' share, which says little of a loosely held atom.", "The carriers' medians are weighted by the heat that each mode carries, and that of the free path needn't be the product of the other two. These medians follow whichever modes still carry the heat, so more scattering can raise them.", "Branches are counted from the lowest at each wavevector.", "The phonons' mesh has 105 wavevectors, and a listed mode's share of the heat is that of all its equivalent wavevectors together. The modes nearest Γ also stand for the longer waves that the mesh misses, so their shares, and those of the lowest frequencies, depend on the mesh. The four-phonon rates are sampled at random, so the lifetime and share of a mode that is scattered mostly that way can be far off.", "Tunnelling between branches is in the conductivity, and is left out of the shares of the heat and of the medians.", "Wavevectors q are in the reciprocal axes of the conventional cell.", "The vibrations are calculated without spin–orbit coupling, which can shift them with such heavy atoms.", "The remaining notes are on the crystal's structure and ground state.", "The gap in r²SCAN is typically 20 to 30% too narrow, by our tests."], "caution": "Some of these results are doubtful; see the notes after them.", "values": {"conductivity_W_per_m_K": 1.0, "conductivity_by_axis_W_per_m_K": {"a": 0.84, "b": 0.94, "c": 1.4}, "isotopically_pure_conductivity_W_per_m_K": 1.1, "conductivity_in_100_nm_grains_W_per_m_K": 0.89, "conductivity_by_axis_within_one_100_nm_grain_W_per_m_K": {"a": 0.56, "b": 0.88, "c": 1.2}, "frequency_below_which_heat_is_carried_in_100_nm_grains_cm-1": {"50%": 34, "90%": 302}, "percent_of_heat_by_the_lowest_three_branches_in_100_nm_grains": 42, "lattice_thermal_diffusivity_mm2_per_s": 0.5, "isochoric_heat_capacity_MJ_per_m3_K": 2.11, "heat_carriers": {"median_free_path_nm": 16, "median_speed_km_per_s": 1.6, "median_lifetime_ps": 7.6, "percent_of_heat_capacity_that_carries_half_the_heat": 0.65}, "frequency_below_which_heat_is_carried_cm-1": {"50%": 30, "90%": 209}, "percent_of_heat_by_frequency_cm-1": {"0 to 50": 73, "50 to 100": 6, "100 to 150": 2, "150 to 200": 7, "200 to 250": 2, "250 to 300": 1, "300 to 350": 2, "350 to 400": 2, "over 400": 5}, "percent_of_heat_by_branch": {"1": 24, "2": 16, "3": 7, "4": 9, "5": 13, "6": 2, "7 to 120": 30}, "modes_that_carry_the_most_heat": [{"branch": 5, "at": "q = (1/3, 0, 0)", "equivalent_wavevectors": 2, "frequency_cm-1": 18, "speed_km_per_s": 2.6, "lifetime_ps": 44, "percent_of_heat": 6.7}, {"branch": 2, "at": "q = (1/3, 0, 1/7)", "equivalent_wavevectors": 4, "frequency_cm-1": 19, "speed_km_per_s": 2.1, "lifetime_ps": 25, "percent_of_heat": 4.8}, {"branch": 1, "at": "q = (1/3, 0, 0)", "equivalent_wavevectors": 2, "frequency_cm-1": 7, "speed_km_per_s": 0.95, "lifetime_ps": 200, "percent_of_heat": 4.0}, {"branch": 5, "at": "q = (1/3, 0, 1/7)", "equivalent_wavevectors": 4, "frequency_cm-1": 31, "speed_km_per_s": 3.1, "lifetime_ps": 7.7, "percent_of_heat": 3.4}, {"branch": 1, "at": "q = (1/3, 1/5, 1/7)", "equivalent_wavevectors": 8, "frequency_cm-1": 24, "speed_km_per_s": 1.9, "lifetime_ps": 11, "percent_of_heat": 3.3}, {"branch": 4, "at": "q = (0, 0, 1/7)", "equivalent_wavevectors": 2, "frequency_cm-1": 30, "speed_km_per_s": 3.4, "lifetime_ps": 9.9, "percent_of_heat": 3.1}, {"branch": 1, "at": "q = (1/3, 1/5, 0)", "equivalent_wavevectors": 4, "frequency_cm-1": 20, "speed_km_per_s": 1.9, "lifetime_ps": 15, "percent_of_heat": 2.9}, {"branch": 1, "at": "q = (0, 0, 1/7)", "equivalent_wavevectors": 2, "frequency_cm-1": 10, "speed_km_per_s": 1.5, "lifetime_ps": 45, "percent_of_heat": 2.8}], "heat_capacity_weighted_anharmonic_linewidth_percent_of_frequency": 5.6, "that_linewidth_without_four_phonon_scattering_percent": 3.5, "cubic_forces_at_classical_thermal_displacements_percent_of_harmonic": 23, "four_phonon_percent_of_heat_carrying_phonons_scattering": 17, "tunnelling_percent_of_conductivity": 26}, "structure": {"cell": {"a": 16.845, "b": 6.886, "c": 5.947}, "sites": [["Na", "4c", 0, 0.1217, 0.25], ["Na", "4c", 0, 0.6275, 0.25], ["Na", "8d", 0.1351, 0.3724, 0.083], ["Pb", "8d", 0.1622, 0.1359, 0.5673], ["O", "8d", 0.0857, 0.3535, 0.4358], ["O", "8d", 0.0965, 0.1021, 0.8898]], "relaxed_in": "r²SCAN", "starting_structure": "a calculated one from the Materials Project"}, "ground_state": {"method": "r²SCAN", "program": "dft", "energy_above_hull_meV_per_atom": 0, "magnetic_order": "none"}, "notes_on_the_results": {"notes": ["The conductivity would be 19% higher without four-phonon scattering, and unchanged in the relaxation-time approximation.", "Our own correction for the longest sound waves, which phono3py's mesh samples poorly, gives 12% of the conductivity.", "The grains' walls are taken to scatter every phonon. The conductivity in grains includes 0.27 W/(m K) of tunnelling, which was calculated again with the walls' scattering added to the modes' widths. The values by axis within one grain include tunnelling.", "Tunnelling isn't calculated again for the mean values without four-phonon scattering and with one isotope of each element, but is held at 0.27 W/(m K).", "By the fitted force constants, the lowest optical mode at Γ is 14 cm⁻¹, moving the atoms mostly along c, with 72% of its kinetic energy on Pb, 17% on Na and 11% on O; and the lowest mode of the waves that double the cell, at q = (1/2, 0, 0), is 10 cm⁻¹, moving the atoms mostly along c, with 73% of its kinetic energy on Pb, 16% on Na and 11% on O. Under 40 cm⁻¹ the fit can be off by tens of cm⁻¹, and can hide a weak instability. A mode can be low because its atoms are heavy, so these shares needn't show which atom is held most loosely.", "At 300 K its phonons are strongly damped. Heat then also shifts their frequencies, which is left out, and can change the value by a third or more.", "In its harmonic spectrum, by frozen waves, a mode at Γ or on the zone's boundary is too soft, beside the calculation's noise, to be sure of its frequency or that it's real.", "The remaining notes are on the crystal's structure and ground state.", "Learned potentials relaxed some other structures of this formula and put them higher, and DFT didn't calculate them, so one may still be lower."]}, "run_times": {"this_property": ["Drawing of randomly displaced supercells: 3 s on 4 vCPUs (AMD EPYC).", "r²SCAN single point, 40 runs: from 9 s (120 atoms, 2 k-points) to 60 s (200 atoms, 3 k-points) on 16 vCPUs, summing to 16 min.", "r²SCAN DFPT permittivity and Born charges with their ground state (40 atoms, 24 k-points, further k-points of its own for the field's response): 67 s on 16 vCPUs (AMD EPYC).", "phono3py and FourPhonon, phonon Boltzmann transport with three-phonon scattering and randomly sampled four-phonon processes, after a fit of force constants to given forces (40 atoms, 105 three-phonon q-points): 12 min on 16 vCPUs (AMD EPYC).", "Together these used 7.7 vCPU-hours."]}}